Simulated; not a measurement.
{"formula": "Rb3CaPb2Br9", "space_group": "P-3m1", "property": "refractive index and optical absorption", "method": {"name": "r²SCAN with spin–orbit coupling, by independent particles, with the shift that would give HSE06's gap without the coupling, and without excitons, local fields or phonons", "program": "dft", "known_error": "In our tests it missed 15 measured gaps of compounds of Tl, Pb or Bi by 0.4 eV on average, mostly too low, and eight refractive indices were 4% too high."}, "notes": ["Each transition is smeared by 0.1 eV, which limits how well an onset is placed.", "In our tests on five halides of Tl or Pb, HSE06's gap with the coupling was 0.4 to 1.0 eV narrower than the measured one.", "The remaining notes are on the crystal's structure and ground state.", "Without spin–orbit coupling, the gap in r²SCAN+rVV10 of a halide of Tl or Pb is typically about 10% too narrow.", "With spin–orbit coupling a gap in r²SCAN+rVV10 is usually too narrow, so it needn't be nearer the real one than the gap without."], "values": {"refractive_index_at_long_wavelengths": 1.92, "electronic_permittivity": 3.68, "refractive_index_at_589_nm": 2.04, "birefringence_at_long_wavelengths": 0.008, "birefringence_at_589_nm": 0.005, "abbe_number": null, "onset_of_direct_absorption_at_1_per_μm_eV": 2.68, "onset_above_band_gap_eV": 0.03, "onset_of_direct_absorption_at_10_per_μm_eV": 3.14, "direct_absorption_at_589_nm_per_μm": 0, "efficiency_of_an_ideal_solar_cell_0.5_μm_thick_by_direct_absorption_percent": 8.8}, "structure": {"cell": {"a": 8.169, "c": 10.132}, "sites": [["Rb", "1a", 0, 0, 0], ["Rb", "2d", "1/3", "2/3", 0.3592], ["Ca", "1b", 0, 0, 0.5], ["Pb", "2d", "1/3", "2/3", 0.8305], ["Br", "3e", 0.5, 0, 0], ["Br", "6i", 0.164, 0.836, 0.6587]], "relaxed_in": "r²SCAN+rVV10", "starting_structure": "a calculated one from the Alexandria database"}, "ground_state": {"method": "r²SCAN+rVV10", "program": "dft", "energy_above_hull_meV_per_atom": 78, "magnetic_order": "none"}, "notes_on_the_results": {"notes": ["Every transition is moved up by 0.30 eV, which without the coupling would make the least direct gap 3.62 eV, as in HSE06. The coupling narrows r²SCAN's least direct gap by 0.97 eV, to 2.35 eV, which the shift makes 2.65 eV. It narrows r²SCAN's band gap by 0.97 eV, and the same change turns the 3.62 eV in HSE06 into 2.65 eV.", "All polarisations reach 1 per μm together, at 2.68 eV.", "Up to 10 eV, the mean ε₂, smoothed by 0.1 eV, has peaks of 3.6 at 4.9 eV, 3.2 at 7.2 eV and 3.6 at 8.4 eV.", "The mean index rises by 0.1445 from 656 to 486 nm, for an Abbe number of 7.2, which doesn't count, since the crystal absorbs at or near those wavelengths.", "Sunlight (AM1.5G) offers 4.5 mA/cm² above the band gap of 2.65 eV, of which a film 500 nm thick on a mirror, with no reflection at its front, absorbs 4.1. With only the radiative loss of a perfect absorber with that gap, a film's efficiency would be 8.8%.", "Without the coupling, by the same functional and shift, absorption would reach 1 per μm at 3.71 eV, which is 0.09 eV above its band gap of 3.62 eV; the spread between polarisations would be 0.18 eV; the index at 589 nm would be 1.96; the Abbe number would be 14.7; a film's efficiency would be 0.6%."]}, "run_times": {"this_property": ["r²SCAN single point, 2 runs (15 atoms): 8 s (18 k-points) and 26 s (100 k-points) on 4 vCPUs (Intel Xeon).", "r²SCAN single point with band energies (15 atoms, 18 k-points, bands at 35 k-points): 12 s on 16 vCPUs (Intel Xeon).", "r²SCAN single point with band energies (15 atoms, 18 k-points, bands at 4 k-points): 12 s on 4 vCPUs (Intel Xeon).", "HSE06 single point with band energies (15 atoms, 18 k-points, bands at 1 k-point): 9 s on 16 vCPUs (AMD EPYC).", "r²SCAN+SOC single point with band energies (15 atoms, 18 k-points, with a search for the band edges over many further k-points): 22 s on 16 vCPUs (Intel Xeon).", "r²SCAN+SOC single point with independent-particle optics (15 atoms, 36 k-points, 972-point k-mesh for the optics, 334 bands): 5.7 min on 16 vCPUs (Intel Xeon).", "r²SCAN single point with independent-particle optics (15 atoms, 36 k-points, 972-point k-mesh for the optics, 167 bands): 71 s on 16 vCPUs (Intel Xeon).", "r²SCAN single point with independent-particle optics (15 atoms, 36 k-points, 167 bands, k·p interpolation between the k-points): 98 s on 4 vCPUs (Intel Xeon).", "Together these used 2.2 vCPU-hours."]}}